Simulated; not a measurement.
{"formula": "Lu4Po3S4", "space_group": "C2/m", "property": "electric field gradients and quadrupole couplings", "method": {"name": "r²SCAN+rVV10", "program": "dft", "known_error": "In our tests on 74 crystals, 83 quadrupole couplings of various elements lay typically 10% from the measured ones, and within 25% four times in five, though small ones can be far off."}, "notes": ["The gradients are for atoms at rest. Vzz is the tensor's principal value of largest size. A coupling is the size of eQVzz/h, for the isotope's tabulated quadrupole moment Q (Stone, IAEA, INDC(NDS)-0833, 2021). A site's number counts its element's sites in the structure's order.", "Spin–orbit coupling is left out, which can move the gradients at and beside Lu and Po. In our tests it moved some heavy elements' by next to nothing, and Bi's in Bi₂Se₃ by over half.", "We haven't compared a gradient at Po1 and Po2 with measurement, so the known error doesn't cover it.", "The remaining notes are on the crystal's structure and ground state.", "Nearly all the compounds of Po from which the hull is built are copies of like elements' compounds, so a missing competing phase is likelier than usual.", "The ground state's two gaps alone don't show whether spin–orbit coupling has inverted the bands.", "Without spin–orbit coupling, the gap in r²SCAN+rVV10 of a compound of Pb, Bi or Po can be far wider than the real one, as it is in PbTe and Bi₂Te₃.", "With spin–orbit coupling a gap in r²SCAN+rVV10 is usually too narrow, unless the bands are inverted, so it needn't be nearer the real one than the gap without."], "values": {"sites": {"Lu": {"Vzz_1e21_V_per_m2": 8.03, "asymmetry": 0.61, "isotope": "175Lu", "quadrupole_coupling_size_MHz": 678, "highest_NQR_line_MHz": 140}, "Po1": {"Vzz_1e21_V_per_m2": 29.5, "asymmetry": 0.53}, "Po2": {"Vzz_1e21_V_per_m2": 151, "asymmetry": 0.04}, "S1": {"Vzz_1e21_V_per_m2": 0.47, "asymmetry": 0.55, "Vzz_axis": "at 76° to its shortest bond (to Lu)", "isotope": "33S", "quadrupole_coupling_size_MHz": 0.784, "highest_NQR_line_MHz": 0.411}, "S2": {"Vzz_1e21_V_per_m2": -1.22, "asymmetry": 0.02, "Vzz_axis": "at 43° to its shortest bond (to Lu)", "isotope": "33S", "quadrupole_coupling_size_MHz": 2.04, "highest_NQR_line_MHz": 1.02}}}, "structure": {"cell": {"a": 6.597, "b": 13.797, "c": 6.583, "beta": 102.9}, "sites": [["Lu", "8j", 0.2348, 0.3369, 0.7416], ["Po", "2a", 0, 0, 0], ["Po", "4i", 0.3562, 0, 0.648], ["S", "4g", 0, 0.2803, 0], ["S", "4h", 0, 0.2114, 0.5]], "relaxed_in": "r²SCAN+rVV10", "starting_structure": "a guess, made by putting other elements into another crystal's structure, with its cell estimated from like compounds, by learned potentials and a fit to DFT's volumes"}, "ground_state": {"method": "r²SCAN+rVV10", "program": "dft", "energy_above_hull_meV_per_atom": 6, "magnetic_order": "none"}, "notes_on_the_results": {"notes": ["By Löwdin's projections, S1's p orbital along the axis of Vzz holds 1.58 electrons, and the two across it 1.59 each on average; S2's p orbital along the axis of Vzz holds 1.60 electrons, and the two across it 1.58 each on average. These counts move charge from anions to cations, so they compare only between sites with like neighbours, and to about 0.03 electron. In our tests an imbalance of under 0.2 electron followed the gradient poorly."]}, "run_times": {"this_property": ["r²SCAN+rVV10 single point with electric field gradients (11 atoms, 135 k-points): 19 s on 16 vCPUs (Intel Xeon).", "r²SCAN+rVV10 single point (11 atoms, 135 k-points): 22 s on 16 vCPUs (Intel Xeon).", "Together these used 11 vCPU-minutes."]}}